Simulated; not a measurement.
{"formula": "Cu2ZnGeSe2S2", "space_group": "Pmn2_1", "property": "point defect", "of": {"defect": "S vacancy", "site": ["S", "2a", 0, 0.3431, 0.1126]}, "method": {"name": "HSE06 supercell at one k-point, with the atoms held where r²SCAN left them after a search in PBEsol, and corrected for its size", "program": "VASP 6.6.1, with our DFT code for the band gap and the permittivities, and pydefect 0.10.1 for the correction", "known_error": "Seven anion vacancies' levels were 0.5 eV from measured ones on average."}, "notes": ["VASP then ran HSE06 on one of the defect's structures and on the perfect cell, with the atoms held. Those are the states that were stable in r²SCAN or might become so, and the hybrid hasn't tested any other charge. The valence-band top is the perfect cell's highest level, moved by r²SCAN's step from its k-point to the true top, and the gap of 1.5 eV is HSE06's by our DFT code.", "The remaining notes are on the crystal's structure and ground state.", "r²SCAN puts Cu's and Ag's filled d levels too high, so such a compound's gap is typically 0.6 to 1.1 eV too narrow, and can close."], "caution": "Some of these results are doubtful; see the notes after them.", "structure": {"cell": {"a": 7.672, "b": 6.646, "c": 6.309}, "sites": [["Cu", "4b", 0.249, 0.1895, 0], ["Zn", "2a", 0, 0.3541, 0.485], ["Ge", "2a", 0, 0.6616, 0.9889], ["Se", "4b", 0.2479, 0.8385, 0.1195], ["S", "2a", 0, 0.3431, 0.1126], ["S", "2a", 0, 0.6768, 0.6288]], "relaxed_in": "r²SCAN", "starting_structure": "a calculated one from the Materials Project"}, "values": {"host_band_gap_eV": 1.45, "stable_charges": [0], "further_charges_may_be_stable": true, "transition_levels": []}, "ground_state": {"method": "r²SCAN", "program": "our DFT code", "energy_above_hull_meV_per_atom": 7, "magnetic_order": "none"}, "notes_on_the_results": {"notes": ["Charges from +2 to 0 were calculated, in a supercell of 64 atoms whose images lie 12.0 Å apart. There, at one mean-value k-point, away from Γ, VASP relaxed seven defect structures with PBEsol, and then, with r²SCAN, the best at each charge that the defect held. A relaxation stops, often at its first step in the second functional, once it is predicted to gain under 4 meV more in the first or 8 meV in the second, and that gain is counted. One that runs out of steps may have up to 50 meV left. The size correction (after Kumagai and Oba) uses a static permittivity of 10.4 to 11.2 by axis. Of two sites it is on the one that is lowest at a charge of +2, by 0.05 eV in PBEsol. Its other charges were started only there, and on another site its levels may differ.", "The defect is neutral at every Fermi level, with no level found in the gap. No positive state was found to be stable in the gap. No negative state was found to be stable in the gap.", "Counting from the valence-band top, the study from r²SCAN's energies, in the same gap, has no level in the gap.", "At a charge of 0, its nearest Ge (at first 2.26 Å away) moves about 0.5 Å inwards, its 2 nearest Cu (at first 2.28 Å away) move about 0.5 Å outwards, and its nearest Zn (at first 2.35 Å away) moves about 0.5 Å outwards.", "No run was made at a negative charge, since the search stops where PBEsol shows no level of the defect's own for more electrons, so such a state isn't ruled out.", "The remaining notes are on the crystal's structure and ground state.", "Learned potentials relaxed some other structures of this formula and put them higher, and DFT didn't calculate them, so one may still be lower."]}, "run_times": {"this_property": ["Our DFT code, r²SCAN single point (16 atoms, 36 k-points): 24 s on 4 vCPUs (Intel Xeon Platinum 8488C).", "Our DFT code, HSE06 single point (16 atoms, 54 k-points): 2.1 min on 16 vCPUs (Intel Xeon).", "Our DFT code, r²SCAN single point with band energies (16 atoms, 64 k-points, bands at 4 k-points): 47 s on 4 vCPUs (Intel Xeon Platinum 8259CL).", "Our DFT code, r²SCAN DFPT Γ-point phonons, permittivity and Born charges with their ground state (16 atoms, 120 k-points, further k-points of its own for the field's response): 3.0 min on 16 vCPUs (AMD EPYC).", "pydefect, finite-size charge corrections, 4 runs: 2 to 3 s each on 4 vCPUs, summing to 9 s.", "Its runs, timed or not, include those on the perfect crystal, and the semilocal search for the defect's structures."]}}